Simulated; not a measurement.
{"formula": "Ba3Al2Ge3", "space_group": "Cmcm", "property": "optical response and colour of a metal", "method": {"name": "r²SCAN", "program": "dft", "known_error": "In our tests on 21 metals, its reflectance near 633 nm missed the measured one by 4 percentage points in the median, but by 19 to 28 in copper, TiN and AuAl₂, and in an earlier test by 38 in VN."}, "notes": ["The spectrum is that of independent particles, without local fields or spin–orbit coupling. The free electrons' damping isn't calculated, but taken as 0.1 eV. The transitions between bands are smeared by 0.1 eV, and their lifetimes, which would smooth peaks and dips, are left out.", "A reflectance is a flat surface's at normal incidence, and the colour is that of its mirror reflection in daylight. They and ε are means over polarisations. The film is free-standing and has that mean ε, and the sunlight is AM1.5G. The sphere is far smaller than the wavelength, and a value for a range is a mean over photon energy."], "caution": "Some of these results are doubtful; see the notes after them.", "structure": {"cell": {"a": 4.617, "b": 13.083, "c": 15.368}, "sites": [["Ba", "4c", 0, 0.1463, 0.25], ["Ba", "8f", 0, 0.4281, 0.1038], ["Al", "8f", 0, 0.265, 0.5944], ["Ge", "4c", 0, 0.8321, 0.25], ["Ge", "8f", 0, 0.154, 0.0451]], "relaxed_in": "r²SCAN", "starting_structure": "a calculated one from the Alexandria database"}, "values": {"unscreened_plasma_energy_of_free_electrons_eV": null, "polarisation_of_plasmon_and_onset": "none, as they are those of the mean ε", "lowest_plasmon_eV": null, "interband_onset_eV": null, "reflectance_percent": {"450 nm": 50, "550 nm": 48, "633 nm": 48, "650 nm": 47}, "permittivity_at_633_nm": {"ε1": 13, "ε2": 18}, "interband_ε2": {"0.5 eV": 16, "0.75 eV": 10, "1 eV": 11, "1.25 eV": 15, "1.5 eV": 17, "2 eV": 19, "3 eV": 20, "5 eV": 5.7}, "colour_CIELAB": {"L*": 75, "a*": 1, "b*": -2, "C*": 2}, "sunlight_absorbed_by_an_opaque_piece_percent": 53, "daylight_through_a_10_nm_film_percent": 23, "width_of_hyperbolic_range_eV": 0.0, "absorption_of_a_small_sphere_in_water_um2_per_um3": {"400 to 700 nm": 10, "700 to 1350 nm": 3.4}, "mean_interband_ε2_from_800_to_2500_nm": 13}, "ground_state": {"method": "r²SCAN", "program": "dft", "energy_above_hull_meV_per_atom": 22, "magnetic_order": "none"}, "notes_on_the_results": {"notes": ["In this method it is a semimetal, whose few free carriers depend on how the Fermi level is smeared. Their plasma energy comes out about 1.4 eV (1.9 along a, 1.0 along b and 1.0 along c), which is too rough to count as a value, and the plasmon gets none either.", "Up to 8 eV, the mean ε₂ of the transitions between bands has a local peak of 20 at 3.0 eV. It is already over 1 at 0.3 eV, the lowest energy that is looked at, so no onset is given.", "At 633 nm, depending on the polarisation, it reflects 48% along a, 43% along b and 52% along c, a contrast of 9 points.", "The absorption of a small sphere of it in water has no strong, clear peak between 0.5 and 5 eV, but rises to 91 μm² per μm³ by 5 eV. The sphere's plasmon needs ε₁ near −3.5 and a small ε₂.", "From 2.80 eV to 3.55 eV, ε₁ is negative for one polarisation and positive for another. But to count as hyperbolic it has to be larger in size than ε₂ in both, and no such range is 0.05 eV wide. Within that stretch it comes nearest at 3.09 eV, where ε is −2.4 + 17i along a, 2.7 + 19i along b and −3.4 + 23i along c."]}, "run_times": {"this_property": ["r²SCAN single point with independent-particle optics (16 atoms, 180 k-points, 236 bands, k·p interpolation between the k-points): 72 s on 16 vCPUs (AMD EPYC)."]}}